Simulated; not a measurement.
{"formula": "YWN3", "space_group": "Cmcm", "property": "electronic permittivity and Born charges", "method": {"name": "HSE06 perturbation theory, with the ions held, on the structure from r²SCAN", "program": "dft", "known_error": "In our tests of HSE06 on 19 crystals without moments, the electronic permittivity was typically 2% from the measured one, and at worst 35% too low."}, "notes": ["The indices and the reflectance, at normal incidence, hold well below the gap and above the vibrations, and the polarisability is by Clausius and Mossotti's relation. A single permittivity is a mean over directions, and the single index and the reflectance follow from the mean electronic permittivity. The principal indices are listed lowest first, and the birefringence is their spread.", "Tensors have x along a and y in the plane of a and b, and a Born tensor is that of the atom at its site's listed position, with a row for each direction of the field. An element's sites are numbered in the structure's order.", "The structure's stability wasn't tested in HSE06.", "The values leave out spin–orbit coupling.", "The remaining notes are on the crystal's structure and ground state.", "The gap in r²SCAN is typically 20 to 30% too narrow, by our tests."], "caution": "Some of these results are doubtful; see the notes after them.", "structure": {"cell": {"a": 3.434, "b": 13.166, "c": 6.029}, "sites": [["Y", "4c", 0, 0.1846, 0.25], ["W", "4c", 0, 0.429, 0.25], ["N", "4c", 0, 0.9965, 0.25], ["N", "8f", 0, 0.3404, 0.0186]], "relaxed_in": "r²SCAN", "starting_structure": "a calculated one from the Materials Project"}, "values": {"electronic_permittivity": 6.91, "refractive_index": 2.63, "principal_refractive_indices": [2.429, 2.684, 2.758], "birefringence": 0.329, "reflectance_below_the_gap": 0.201, "electronic_polarisability_Å3_per_formula_unit": 10.8, "electronic_permittivity_tensor": [[7.61, 0, 0], [0, 5.9, 0], [0, 0, 7.2]], "born_charges_e": [{"site": "Y", "mean": 4.22, "tensor": [[3.5, 0, 0], [0, 4.4, 0], [0, 0, 4.77]]}, {"site": "W", "mean": 5.14, "tensor": [[7.14, 0, 0], [0, 3.07, 0], [0, 0, 5.23]]}, {"site": "N1", "mean": -3.49, "tensor": [[-6.81, 0, 0], [0, -2.42, 0], [0, 0, -1.23]]}, {"site": "N2", "mean": -2.94, "tensor": [[-1.91, 0, 0], [0, -2.52, -0.58], [0, -1.83, -4.39]]}]}, "ground_state": {"method": "r²SCAN", "program": "dft", "energy_above_hull_meV_per_atom": 28, "magnetic_order": "none"}, "notes_on_the_results": {"notes": ["Those differ slightly, which adds to the error of any difference between the runs, and can by itself fail a check.", "The field's k-mesh was a little too coarse. So HSE06's response is corrected by two thirds of the change that r²SCAN shows from that mesh to a converged one, since HSE06's electronic permittivity changed by about that share in our tests. Uncorrected, the mean electronic permittivity is 6.83.", "Where the gap without exact exchange is narrow or closed, as it is here, HSE06's electronic permittivity can be far off.", "The remaining notes are on the crystal's structure and ground state.", "The crystal lies 28 meV per atom above another structure of this formula, one from our own calculations in space group Pnma."]}, "run_times": {"this_property": ["HSE06 single point (10 atoms, 45 k-points): 10 s on 16 vCPUs (AMD EPYC).", "HSE06 DFPT permittivity and Born charges with their ground state (10 atoms, 45 k-points): 5.7 min on 16 vCPUs (AMD EPYC).", "r²SCAN DFPT permittivity and Born charges with their ground state (10 atoms, 45 k-points): 76 s on 4 vCPUs (AMD EPYC).", "r²SCAN DFPT permittivity and Born charges with their ground state (10 atoms, 144 k-points, further k-points of its own for the field's response): 16 s on 16 vCPUs (AMD EPYC).", "Together these used 1.7 vCPU-hours."]}}